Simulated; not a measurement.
{"material": "amorphous SiO₂/largely crystalline HfO₂ with an oxide layer of 75% C and 25% Al", "family": "dipole layers between amorphous silica and largely crystalline hafnia", "design": {"dopant": "C", "codopant": "Al", "share": 25}, "added_cations_1e14_per_cm2": {"Al": 1.81, "C": 5.44}, "method": "Learned potentials made this structure. NEP89 quenched the two films, and PET-MAD relaxed them, and then, with every mass set to 25 u, melted the middle of the stack at 5000 K, held it at 3200 K for 4.5 ps, cooled it to 1400 K in 9 ps and then to 100 K, and relaxed it. r²SCAN at 500 eV (PAW, Γ point, dipole correction) then relaxed it for up to 12 steps, towards 0.12 eV/Å. Atoms tagged 0 stayed where the potentials put them, and those tagged 2 moved as one body. The undoped stacks' and crystalline oxides' values were calculated beforehand in the DFT code, with the same PAW files. A threshold shift is the vacuum step of a blank, which is the same stack with a layer of HfO₂, less this stack's. In trials with C alone, no chain of bonds joined the silica to the hafnia in 12 of 16 cells. The shift of such a cell is that of two separate faces with the oxide between them, and not of a bonded gate stack. About half of the carbon was free CO₂.", "check_against_measurements": "This method missed its check: for six elements, differences between mean shifts were 0.32 V off, where 0.25 was allowed and predicting no change gives 0.44. That supports a large change's direction, and not its size. The other quantities are unchecked. Measured with Al alone, in other stacks: +40 mV for each 10¹⁴/cm² (Suarez-Segovia et al., IEEE Electron Device Letters), and +0.12 V for 0.56 nm of its oxide (Zheng et al., IEEE Transactions on Electron Devices, 2022). No measured shift was compared for C.", "limits": "There is no silicon channel, gate metal or fixed charge, and the layer was put at the interface by hand. The potentials have no explicit long-range electrostatics. PET-MAD's energies favour large dipoles more than r²SCAN's do, so it probably exaggerates differences between layers. The slab's free faces can set its gap. The melt's height is fixed by an assumed volume for each oxide, which the added thickness mostly repeats.", "note": "This is one small glass. Its step scatters from glass to glass by 0.6 to 1.2 V, depending on the layer, so only the mean of many is a prediction. A state's shares are as the DFT code divides it among the atoms, and another division would give other shares.", "zero_of_the_shifts": "The blank only adds HfO₂ to HfO₂, which should shift nothing, yet its vacuum step lies 0.26 ± 0.05 V from that of the stack with no layer, for an unknown cause. So the zero of these shifts is unsure by about that much, and those from the blank were mostly more negative than the measured ones.", "threshold_shift_of_all_cells_V": {"mean": -0.354, "standard_error": 0.119, "cells": 121, "mean_from_the_stack_with_no_layer": -0.088}, "r2SCAN": {"vacuum_step_hafnia_less_silica_eV": 1.74, "slab_gap_eV": 3.491, "highest_filled_state_shares": {"Si": 0.0, "O": 0.95, "Hf": 0.04, "C": 0.0, "Al": 0.0}, "lowest_empty_state_shares": {"Si": 0.28, "O": 0.7, "Hf": 0.0, "C": 0.01, "Al": 0.0}, "threshold_shift_V": -2.137, "largest_force_left_eV_per_angstrom": 0.105, "dopants": {"Al": {"effective_coordination_number": 3.87, "oxygen_bond_angstrom": 1.767, "share_of_its_oxygens_on_Si": 0.12, "share_of_its_oxygens_on_Hf": 0.75}, "C": {"effective_coordination_number": 2.47, "oxygen_bond_angstrom": 1.219, "share_of_its_oxygens_on_Si": 0.07, "share_of_its_oxygens_on_Hf": 0.47}}, "Si_O_Si_bridges": 47, "oxygens_on_one_Si": 2, "O_O_bonds": 0}, "structure_from_the_learned_potentials": {"cell_angstrom": [10.5, 10.5, 31.0], "elements": "Si O O Si Si Si Si O O Si Si O Si O O O O O O Si O O Si O O O O Si O Si O Si O O O O O O Si O O O Si O Si O Si Si O Si O Si Si O O Si O O O O O O O Si O Si O O O O O O O O O O Hf O O O O O O Hf Hf O Hf Hf Hf Hf O Hf O O Hf Hf Hf O O O O O O Hf Hf O O O O O O O Hf O O Hf O O O O O Hf O Hf O O O O O O O Hf O Hf O Hf Hf O O O Hf O Hf Hf C O O O O O C O C O O O C O Al Al C O O O O C O", "tags": "11100111110010101000110110011010100010101011100001110010100110110111010111121121121111111211121121112122112111212211122121112212122112112111221111111111111111111111111", "positions_angstrom": [[0.148, 1.964, 12.087], [4.327, 4.472, 10.703], [3.122, 8.508, 11.767], [3.596, 3.694, 6.645], [5.059, 10.08, 8.465], [7.44, 4.884, 12.125], [1.861, 5.715, 12.757], [9.573, 0.762, 11.936], [9.984, 10.376, 9.685], [1.76, 8.627, 12.616], [6.963, 6.134, 8.232], [6.933, 4.547, 8.523], [9.684, 9.829, 11.146], [4.485, 0.013, 5.254], [5.979, 4.544, 12.749], [4.47, 0.942, 7.769], [1.68, 1.43, 12.079], [0.477, 1.61, 7.912], [4.698, 9.013, 7.317], [1.615, 8.083, 7.104], [3.424, 5.397, 12.997], [10.116, 5.629, 9.429], [4.222, 6.594, 6.598], [8.637, 4.663, 13.202], [7.765, 3.903, 10.852], [10.227, 4.294, 7.254], [6.672, 10.283, 8.631], [4.416, 9.383, 11.353], [3.893, 2.83, 12.715], [5.058, 1.201, 6.252], [9.911, 3.853, 15.478], [3.952, 9.093, 5.853], [10.441, 3.317, 11.181], [4.401, 7.62, 5.317], [2.312, 8.982, 5.895], [0.42, 6.954, 7.031], [1.484, 7.189, 13.244], [8.428, 6.353, 7.53], [4.333, 3.219, 9.655], [5.656, 6.439, 7.34], [0.471, 9.066, 11.767], [4.059, 3.789, 8.192], [3.28, 1.637, 11.799], [3.346, 2.07, 10.24], [7.203, 3.265, 9.453], [4.502, 2.638, 5.801], [7.608, 0.792, 7.732], [0.862, 3.185, 7.729], [8.03, 2.126, 8.604], [7.146, 7.804, 10.976], [2.092, 9.586, 13.903], [0.551, 4.568, 10.268], [9.959, 5.845, 7.77], [2.048, 3.235, 6.629], [8.38, 8.871, 11.136], [10.395, 0.1, 8.166], [6.9, 7.21, 9.48], [1.39, 3.783, 9.156], [3.802, 5.15, 5.996], [4.287, 9.688, 9.786], [4.193, 0.32, 12.104], [8.996, 0.065, 7.303], [0.858, 4.807, 13.614], [4.435, 4.324, 12.324], [0.916, 9.347, 7.905], [9.954, 4.111, 13.892], [5.801, 2.536, 9.772], [5.814, 8.58, 11.565], [6.688, 1.162, 6.416], [1.49, 5.474, 11.203], [2.917, 7.122, 7.513], [7.475, 6.478, 11.846], [3.366, 10.105, 21.674], [1.52, 3.723, 21.052], [0.619, 0.512, 14.666], [6.747, 0.27, 25.746], [7.011, 9.814, 20.416], [9.246, 9.874, 20.889], [8.677, 6.046, 24.105], [0.932, 8.512, 21.112], [3.864, 2.146, 21.693], [9.941, 4.006, 23.364], [1.547, 9.559, 16.056], [0.396, 10.426, 19.716], [7.731, 7.396, 17.451], [6.369, 2.632, 20.947], [8.474, 1.854, 17.937], [5.505, 6.413, 21.154], [0.149, 2.451, 22.181], [5.274, 5.846, 24.615], [9.145, 7.582, 22.033], [5.576, 2.301, 22.862], [7.162, 1.984, 13.497], [3.587, 9.437, 24.573], [3.6, 0.962, 20.045], [10.335, 5.918, 22.828], [7.613, 7.624, 23.399], [2.464, 2.245, 18.55], [7.496, 0.496, 18.92], [6.176, 6.392, 17.434], [6.659, 4.847, 25.589], [8.749, 6.535, 16.007], [0.379, 7.547, 23.869], [5.507, 9.888, 24.555], [3.003, 8.409, 20.582], [5.127, 10.233, 19.923], [7.421, 2.712, 23.656], [6.313, 5.983, 22.952], [3.669, 7.833, 17.13], [3.658, 7.485, 22.252], [1.999, 2.509, 23.49], [7.8, 8.297, 19.306], [2.751, 0.581, 23.318], [6.072, 7.917, 24.725], [9.25, 2.896, 20.868], [9.707, 7.641, 20.053], [1.943, 6.9, 19.346], [6.392, 0.302, 22.938], [4.633, 4.133, 23.592], [4.839, 8.906, 14.652], [3.52, 6.578, 25.117], [2.878, 4.05, 22.547], [7.014, 5.53, 20.334], [2.436, 4.946, 19.512], [8.556, 9.303, 24.016], [9.9, 0.838, 23.46], [10.225, 1.292, 18.578], [8.912, 2.433, 25.695], [9.13, 6.289, 18.541], [1.848, 5.672, 23.083], [4.467, 1.324, 24.142], [8.614, 4.473, 19.868], [2.382, 9.882, 19.154], [8.189, 0.962, 24.576], [1.217, 0.936, 21.27], [10.201, 9.346, 22.8], [8.313, 4.089, 24.79], [6.518, 8.211, 21.719], [3.888, 5.026, 20.974], [1.063, 6.51, 16.673], [2.47, 7.705, 23.873], [1.466, 9.636, 23.621], [1.794, 8.079, 17.507], [10.027, 5.334, 16.901], [1.677, 2.766, 17.696], [1.259, 3.982, 17.928], [3.824, 5.073, 18.218], [7.452, 10.226, 13.929], [4.589, 7.435, 19.644], [4.997, 2.311, 19.2], [6.083, 2.698, 19.697], [10.239, 2.511, 13.59], [5.356, 3.414, 15.867], [0.006, 8.752, 18.524], [8.877, 1.424, 16.092], [5.988, 2.531, 16.282], [1.383, 10.053, 14.926], [6.991, 3.205, 18.93], [10.399, 1.958, 15.506], [4.553, 6.628, 18.004], [5.635, 8.92, 15.473], [10.076, 5.683, 20.775], [1.349, 2.183, 16.599], [9.133, 3.834, 18.024], [4.728, 4.275, 15.421], [7.323, 0.861, 13.728], [6.491, 8.96, 16.273]]}, "structure_after_r2SCAN": {"cell_angstrom": [10.5, 10.5, 31.0], "elements": "Si O O Si Si Si Si O O Si Si O Si O O O O O O Si O O Si O O O O Si O Si O Si O O O O O O Si O O O Si O Si O Si Si O Si O Si Si O O Si O O O O O O O Si O Si O O O O O O O O O O Hf O O O O O O Hf Hf O Hf Hf Hf Hf O Hf O O Hf Hf Hf O O O O O O Hf Hf O O O O O O O Hf O O Hf O O O O O Hf O Hf O O O O O O O Hf O Hf O Hf Hf O O O Hf O Hf Hf C O O O O O C O C O O O C O Al Al C O O O O C O", "tags": "11100111110010101000110110011010100010101011100001110010100110110111010111121121121111111211121121112122112111212211122121112212122112112111221111111111111111111111111", "positions_angstrom": [[0.027, 1.923, 12.033], [4.26, 4.449, 10.731], [3.011, 8.552, 11.867], [3.596, 3.694, 6.645], [5.059, 10.08, 8.465], [7.358, 4.841, 12.208], [1.717, 5.613, 12.893], [9.486, 0.679, 11.902], [9.968, 10.311, 9.671], [1.627, 8.587, 12.715], [6.963, 6.134, 8.232], [6.933, 4.547, 8.523], [9.622, 9.754, 11.129], [4.485, 0.013, 5.254], [5.877, 4.504, 12.799], [4.47, 0.942, 7.769], [1.577, 1.4, 12.015], [0.477, 1.61, 7.912], [4.698, 9.013, 7.317], [1.615, 8.083, 7.104], [3.298, 5.301, 13.072], [10.112, 5.618, 9.422], [4.222, 6.594, 6.598], [8.537, 4.617, 13.299], [7.678, 3.891, 10.899], [10.227, 4.294, 7.254], [6.672, 10.283, 8.631], [4.326, 9.352, 11.365], [3.794, 2.782, 12.704], [5.058, 1.201, 6.252], [9.685, 3.619, 15.588], [3.952, 9.093, 5.853], [10.309, 3.2, 11.02], [4.401, 7.62, 5.317], [2.312, 8.982, 5.895], [0.42, 6.954, 7.031], [1.404, 7.122, 13.297], [8.428, 6.353, 7.53], [4.296, 3.21, 9.667], [5.656, 6.439, 7.34], [0.374, 8.955, 11.767], [4.059, 3.789, 8.192], [3.18, 1.606, 11.774], [3.305, 2.049, 10.214], [7.18, 3.264, 9.468], [4.502, 2.638, 5.801], [7.608, 0.792, 7.732], [0.862, 3.185, 7.729], [8.03, 2.126, 8.604], [7.065, 7.754, 11.007], [1.723, 9.582, 14.01], [0.484, 4.503, 10.271], [9.959, 5.845, 7.77], [2.048, 3.235, 6.629], [8.298, 8.821, 11.11], [10.395, 0.1, 8.166], [6.862, 7.173, 9.496], [1.39, 3.783, 9.156], [3.802, 5.15, 5.996], [4.272, 9.646, 9.777], [4.123, 0.309, 12.076], [8.996, 0.065, 7.303], [0.712, 4.758, 13.802], [4.335, 4.281, 12.36], [0.916, 9.347, 7.905], [9.829, 3.969, 14.012], [5.771, 2.534, 9.753], [5.716, 8.521, 11.573], [6.688, 1.162, 6.416], [1.346, 5.328, 11.337], [2.917, 7.122, 7.513], [7.386, 6.433, 11.883], [2.68, 9.927, 22.019], [0.82, 3.573, 21.421], [0.432, 0.589, 14.928], [6.031, 0.07, 26.104], [6.383, 9.603, 20.731], [8.523, 9.735, 21.262], [7.961, 5.847, 24.464], [0.212, 8.358, 21.43], [3.171, 1.994, 22.038], [9.225, 3.806, 23.723], [0.853, 9.214, 16.056], [-0.319, 10.242, 20.092], [7.17, 7.253, 17.806], [5.773, 1.993, 21.261], [7.833, 1.521, 18.149], [4.867, 6.202, 21.452], [-0.556, 2.261, 22.563], [4.559, 5.647, 24.974], [8.451, 7.382, 22.374], [4.873, 2.07, 23.209], [7.025, 1.882, 13.639], [2.872, 9.238, 24.932], [2.956, 0.767, 20.419], [9.619, 5.711, 23.198], [6.898, 7.425, 23.758], [1.84, 2.31, 19.105], [6.903, 0.042, 19.014], [5.489, 6.485, 17.729], [5.944, 4.648, 25.948], [8.024, 6.249, 16.305], [-0.336, 7.348, 24.228], [4.791, 9.689, 24.914], [2.293, 8.227, 20.925], [4.493, 10.061, 20.272], [6.705, 2.513, 24.014], [5.569, 5.813, 23.278], [2.906, 7.731, 17.482], [2.898, 7.315, 22.585], [1.283, 2.31, 23.849], [7.178, 7.975, 19.723], [2.036, 0.382, 23.676], [5.357, 7.717, 25.084], [8.59, 2.71, 21.192], [9.084, 7.374, 20.413], [1.196, 6.717, 19.662], [5.677, 0.102, 23.297], [3.917, 3.934, 23.951], [4.598, 8.94, 14.897], [2.805, 6.378, 25.476], [2.176, 3.858, 22.924], [6.321, 5.18, 20.653], [1.81, 4.758, 19.88], [7.84, 9.104, 24.375], [9.184, 0.638, 23.819], [9.574, 1.12, 18.904], [8.196, 2.234, 26.053], [8.532, 6.024, 18.832], [1.132, 5.473, 23.442], [3.752, 1.124, 24.5], [7.961, 4.215, 20.113], [1.679, 9.759, 19.517], [7.474, 0.763, 24.935], [0.499, 0.748, 21.638], [9.484, 9.154, 23.175], [7.598, 3.89, 25.149], [5.848, 8.012, 22.019], [3.22, 4.856, 21.343], [0.321, 6.332, 16.93], [1.755, 7.506, 24.232], [0.75, 9.437, 23.98], [1.02, 7.885, 17.798], [9.332, 5.078, 17.141], [1.076, 2.686, 18.163], [0.545, 3.865, 18.274], [3.156, 4.983, 18.536], [7.333, 10.097, 13.92], [3.886, 7.269, 19.997], [4.357, 2.104, 19.525], [5.484, 2.288, 20.048], [10.09, 2.476, 13.475], [5.07, 2.843, 16.241], [-0.714, 8.577, 18.829], [8.487, 1.197, 16.311], [5.706, 1.954, 16.653], [0.959, 9.948, 15.065], [6.428, 2.79, 19.311], [10.043, 1.791, 15.962], [3.856, 6.558, 18.329], [5.438, 8.911, 15.679], [9.346, 5.447, 21.131], [0.899, 1.985, 17.103], [8.402, 3.56, 18.185], [4.438, 3.697, 15.792], [7.198, 0.745, 13.799], [6.32, 8.929, 16.451]]}, "run_times": ["melt and quench of 2 cells with the learned potential PET-MAD, 64 runs (167 atoms): 2,160 to 5,905 s each on 4 vCPUs (AMD EPYC, Intel Xeon).", "r²SCAN relaxation, 125 runs (167 atoms): 148 to 845 s each on 16 vCPUs (AMD EPYC, Intel Xeon).", "HSE06 single point, 4 runs (167 atoms): 375 to 515 s each on 16 vCPUs (AMD EPYC)."]}